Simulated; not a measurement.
{"formula": "SrB2O4", "space_group": "Pbcn", "property": "point defect", "of": {"defect": "Sm on Sr's site"}, "method": {"name": "r²SCAN supercell at one k-point, searched from several starting structures in PBEsol, corrected for its size, and set against HSE06's band edges, with the 4f electrons of Sm held in the core, as many as Sm³⁺ has", "program": "VASP 6.6.1, with our DFT code for the band edges and the permittivity, and pydefect 0.10.1 for the correction", "known_error": "This sort of defect wasn't checked systematically, but donors' levels deeper than 0.1 eV were 0.4 eV from measured ones on average, and anion vacancies' 0.6 eV; any level at which the 4f shell of Sm gains or loses an electron is missing, and so is any charge that needs one; formation energies were 0.5 eV off for Schottky and Frenkel pairs, nearly all in halides, and a like calculation of neutral oxygen vacancies was 0.8 eV off."}, "notes": ["Charges from +1 to −1 were calculated, in a supercell of 112 atoms whose images lie 10.9 Å apart. There, at one mean-value k-point, away from Γ, VASP relaxed twelve defect structures with PBEsol, and then, with r²SCAN, the best at each charge that the defect held. A relaxation stops, often at its first step in the second functional, once it is predicted to gain under 4 meV more in the first or 8 meV in the second, and that gain is counted. One that runs out of steps may have up to 50 meV left. The size correction (after Kumagai and Oba) uses a static permittivity of 5.4 to 7.4 by axis.", "The 4f electrons of Sm are held in the core, so any band edge, level or trapping that they would bring is left out.", "The remaining notes are on the crystal's structure and ground state.", "A real form can lie above another if it is made at high pressure or temperature. DFT can also misrank two forms, as r²SCAN puts rutile above anatase, and hcp Co above bcc.", "The gap in r²SCAN is typically 20 to 30% too narrow, by our tests."], "caution": "Some of these results are doubtful; see the notes after them.", "values": {"host_band_gap_eV": 6.83, "stable_charges": [1, 0, -1], "transition_levels": [{"charges": "+1/0", "above_valence_band_eV": 5.51, "below_conduction_band_eV": 1.32, "kind": "electron localised at the defect"}, {"charges": "0/-1", "above_valence_band_eV": null, "below_conduction_band_eV": null}], "formation_energy_with_fermi_level_at_valence_band_top_eV": {"+1": -3.79, "0": 1.72, "-1": 7.74}, "formation_energy_with_fermi_level_in_mid_gap_eV": -0.37, "growth_for_these_energies": {"favours_the_defect": "most", "chemical_potentials_from_elements_at_0_K_eV": {"Sm": -3.4, "Sr": -2.58}, "in_equilibrium_with": ["solid SrB₄O₇ from the Materials Project", "solid SrB₆ from the Materials Project", "solid SmBO₃ (structure by analogy)"]}, "unpaired_electrons_outside_4f_shells": {"+1": 0, "0": 1, "-1": 0}, "capture_of_a_carrier": {"charge_before": 0, "captures": "hole", "zero_phonon_line_eV": 5.51, "relaxation_energy_eV": 2.52, "mean_phonon_energy_meV": 93, "huang_rhys_factor": 27.0, "classical_barrier_to_nonradiative_capture_eV": 0.89, "emission_peak_if_radiative_eV": 2.99, "emission_width_at_300_K_eV": 1.17}}, "structure": {"cell": {"a": 12.033, "b": 4.343, "c": 6.583}, "sites": [["Sr", "4c", 0, 0.2382, 0.25], ["B", "8d", 0.1943, 0.3305, 0.6262], ["O", "8d", 0.091, 0.2364, 0.5944], ["O", "8d", 0.2112, 0.3503, 0.1471]], "relaxed_in": "r²SCAN", "starting_structure": "a measured one from the Crystallography Open Database"}, "ground_state": {"method": "r²SCAN", "program": "our DFT code", "energy_above_hull_meV_per_atom": 7, "magnetic_order": "none"}, "notes_on_the_results": {"notes": ["Aligned by the mean electrostatic potential, HSE06's valence-band top lies 0.86 eV below r²SCAN's, and its conduction-band bottom 0.35 eV above r²SCAN's, whose gap is 5.62 eV with the supercell's settings. Unless it is said below, a deep level stays put while those edges move, so its depth changes by that edge's shift.", "At the level (+1/0) the electron is localised on a single B (one with 3 O neighbours). Its energy is taken from the orbital that it fills, in the distorted cell with that orbital empty, since r²SCAN would spread it out, and moves with the conduction-band bottom from r²SCAN to HSE06. The level (0/−1) isn't settled, since if the localised electron comes out too deep, it comes out too near the conduction band. The crossing (+1/−1) doesn't depend on that, and lies 5.76 eV above the valence-band top.", "At a charge of +1, it has 8 O at 2.34 to 2.63 Å, where Sr had 8 O at 2.52 to 2.73 Å. At a charge of −1, it has 8 O at 2.23 to 2.77 Å and 1 B at 2.62 Å, where Sr had 8 O at 2.52 to 2.73 Å, and one B atom has moved 0.9 Å towards the defect's site. At a charge of 0 the defect has the localised electron. 46% of its orbital is on one B, with 39% in all on three O nearby. The B's 3 bonds to O, of 1.33 to 1.41 Å, lengthen by 0.09 Å. The B moves 0.41 Å out of the plane of those three. Farther out, one O at 3.18 Å moves most, by 0.55 Å.", "At a charge of 0 the defect can capture a hole from the valence-band top, which frees 5.51 eV. The atoms then move, by 3.9 amu^½ Å in mass-weighted distance, and give 2.52 eV to phonons, so the emission peaks at 2.99 eV. Of that relaxation, 0.36 eV is the correction for the cell's size, mostly for the ions' polarisation beyond it. The motion and its forces are only those within the cell. By the forces that set off that motion, the phonons' mean energy is 93 meV, and so the Huang–Rhys factor is 27. That makes the band 1.14 eV wide at half its height in the cold, and 1.17 eV at 300 K. The two states' parabolas cross 0.89 eV up, which is the classical barrier to capture without light. Any error in HSE06's gap passes into these energies. Stiff modes rule the phonons' mean energy, so the Huang–Rhys factor is a lower bound. This isn't the light of a transition within Sm's own d or f shells, which wasn't calculated. The hole is taken from its band's edge, though by this method it first traps itself in this crystal, by 1.02 eV, which would lower the zero-phonon line by as much. In our tests in GaN, this method's emission peaks were 0.15 to 0.9 eV too low.", "By this method an electron also traps itself in the perfect crystal, by 0.53 eV, so no more than the rest of its depth binds it to the defect.", "These numbers aren't settled, and are only for information. Counted from the valence-band top, the runs put the level (0/−1) at 6.02 eV.", "O₂ is taken as no richer than at 1000 K and 1 bar, and all else is at 0 K. With the Fermi level less than 3.79 eV above the valence-band top its energy is below zero, so it would form until it had pushed the Fermi level back.", "The charge 0 is stable by only 0.25 eV, which is within this method's error, so it may not be stable at all. Only the nearest neighbours are listed, so longer bonds may be left out. HSE06 often makes so wide a gap too narrow, by a few tenths of an eV or, in the widest, by over 2 eV, so levels may lie further from one edge or both than is given, and one just inside the true gap may be missed. The edges' error also passes into the formation energies of charged states, and of those with a shallow or localised carrier.", "The remaining notes are on the crystal's structure and ground state.", "The crystal lies 7 meV per atom above another structure of this formula, one built by analogy with a form of SrB₂S₄, in space group P2_1/c."]}, "run_times": {"this_property": ["Our DFT code, r²SCAN single point (28 atoms, 24 k-points): 12 s on 4 vCPUs (Intel Xeon 6975P-C).", "Our DFT code, HSE06 single point with band energies (28 atoms, 30 k-points, bands at 1 k-point): 88 s on 16 vCPUs (AMD EPYC).", "Our DFT code, r²SCAN single point with band energies (28 atoms, 64 k-points, bands at 4 k-points): 18 s on 4 vCPUs (AMD EPYC).", "Our DFT code, r²SCAN DFPT Γ-point phonons, permittivity and Born charges with their ground state (28 atoms, 24 k-points, further k-points of its own for the field's response): 5 s on one H100 GPU.", "pydefect, finite-size charge corrections, 19 runs: 2 to 3 s each on 4 vCPUs (AMD EPYC), summing to 49 s.", "Its runs, timed or not, include those on the perfect crystal, and any on an element, but not those behind its hull of competing phases."]}}